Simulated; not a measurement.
{"formula": "Mg2VO4", "space_group": "I4_1/amd", "property": "vacancy", "of": {"defect": "O vacancy", "charge": 0}, "method": {"name": "r²SCAN+U (U = 1 eV on V) supercell, relaxed in a fixed cell", "program": "dft", "known_error": ""}, "notes": ["It is in a ferromagnetic supercell of 84 atoms that repeats every 10.2 Å.", "With a U, the energy of elemental O has a shift that is fitted to measured formation enthalpies.", "In the compound the chemical potential of O is at most its element's, and wherever it is lower, the vacancy costs less by as much.", "Only the neutral defect was calculated, though in a crystal with a gap a charged one may cost less.", "The remaining notes are on the crystal's structure and ground state.", "A real form can lie above another if it is made at high pressure or temperature. DFT can also misrank two forms, as r²SCAN puts rutile above anatase, and hcp Co above bcc.", "r²SCAN+U can choose the wrong magnetic order, or give one to a crystal that really has none.", "A U can give moments to a compound with one d electron that really has none, as it does the metal SrVO₃, and VO₂, whose ions really pair."], "caution": "The crystal's structure or ground state is in some doubt; see the notes after the results.", "structure": {"origin_choice": 2, "cell": {"a": 5.84, "c": 8.467}, "sites": [["Mg", "8c", 0, 0, 0], ["V", "4b", 0, 0.25, 0.375], ["O", "16h", 0, 0.0018, 0.2454]], "relaxed_in": "r²SCAN+U (U = 1 eV on V)", "starting_structure": "a calculated one from the Materials Project"}, "values": {"formation_energy_with_its_atom_put_in_its_element_eV": 5.76, "element_as": "O₂'s fitted energy", "change_of_net_moment_muB": 2.0}, "ground_state": {"method": "r²SCAN+U", "program": "dft", "energy_above_hull_meV_per_atom": 43, "magnetic_order": "ferromagnetic", "kind_of_order_is_decided_in_this_method": false}, "notes_on_the_results": {"notes": ["Relaxing moves the nearest atoms: 1 V by 0.45 Å outwards; 3 Mg by 0.20 Å outwards. The distances that shorten by 0.4 Å or more, to under 3.6 Å, are 1 V–V from 3.61 to 3.14 Å and 1 O–V from 3.42 to 2.99 Å.", "The crystal's gap in r²SCAN+U is 0.70 eV, and the vacancy leaves 2.0 electrons in it, about 0.2 eV above the valence band.", "Taken as a simple anion's, the vacancy frees two electrons. A U can hold them on single atoms, so relaxations were started with them on chosen atoms, and with none chosen. In the lowest, they go mainly to 1 V at 1.8 Å and 1 V at 4.5 Å from the empty site. The moment within those atoms' spheres is 1.2 to 1.5 μB, against 0.8 in the crystal. Of the four starts, one ended in that state. The start on 1 V at 1.8 Å ended with them on 1 V at 1.8 Å, 0.22 eV higher. The start on 1 V at 1.8 Å and 1 V at 3.4 Å ended with them on 1 V at 1.8 Å and 1 V at 3.4 Å, 0.03 eV higher. The start on 2 V at 3.4 Å ended with them on 1 V at 1.8 Å and 1 V at 3.4 Å, 0.03 eV higher. Other placements may be lower.", "A learned potential (PET-OMat) gave DFT its first guess, and found no other low minimum by pushing the atoms around this vacancy.", "The remaining notes are on the crystal's structure and ground state.", "Another structure of this formula, one built by analogy in space group Imma, lies 29 meV per atom below the crystal.", "The magnetic order is undecided, since the lowest states are too close to rank with confidence.", "The gap depends on the order: in r²SCAN+U and on the same k-points, another state, with opposed spins and no net moment, has a gap that is 0.11 eV wider."]}, "run_times": {"this_property": ["The learned potential PET-OMat, relaxations of a supercell with a vacancy (83 atoms, 1 defect position): 86 s on 16 vCPUs (AMD EPYC).", "r²SCAN+U relaxation in a fixed cell, 5 runs (18 k-points, spin-polarised): from 6.3 min (83 atoms, 5 steps) to 17 min (83 atoms, 14 steps) on 16 vCPUs (Intel Xeon), summing to 54 min.", "r²SCAN+U single point, 2 runs (14 atoms, spin-polarised): 23 s (108 k-points) and 29 s (384 k-points) on 4 vCPUs.", "r²SCAN+U single point (83 atoms, 4×4×4 k-mesh, spin-polarised): 6.6 min on 16 vCPUs (Intel Xeon).", "Together these used 17 vCPU-hours.", "Its runs, timed or not, include those on the perfect crystal, but not any shared ones behind its element's energy."]}}